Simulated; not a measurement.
{"formula": "Sr2AlNbO6", "space_group": "Fm-3m", "property": "band gap", "method": {"name": "HSE06, without phonons or spin–orbit coupling, but for the values that name the coupling", "program": "dft"}, "values": {"band_gap_eV": 4.52, "gap_type": "direct", "valence_top_at": "Γ", "conduction_bottom_at": "Γ", "least_direct_gap_eV": 4.52, "band_gap_with_spin_orbit_eV": 4.48}, "structure": {"cell": {"a": 7.787}, "sites": [["Sr", "8c", 0.25, 0.25, 0.25], ["Al", "4a", 0, 0, 0], ["Nb", "4b", 0.5, 0.5, 0.5], ["O", "24e", 0.2455, 0, 0]], "relaxed_in": "r²SCAN", "starting_structure": "a calculated one from the Alexandria database"}, "ground_state": {"method": "r²SCAN", "program": "dft", "energy_above_hull_meV_per_atom": 0, "band_gap_eV": 3.5, "magnetic_order": "none"}, "notes_on_the_results": {"notes": ["The gap with spin–orbit coupling is HSE06's, less the 0.04 eV that the coupling takes from the gap in r²SCAN on this structure.", "The remaining notes are on the crystal's structure and ground state.", "The crystal's relaxation began in space group I4/m with 10 atoms in the primitive cell, and ended within 0.03 Å of the higher symmetry of space group Fm-3m."], "on_the_method": {"known_error": "In our tests on 35 oxides of early transition metals to which it gave over 4 eV, HSE06's gap was always wider than the measured one, mostly an edge of absorption, by 1.0 eV on average."}}, "run_times": {"this_property": ["HSE06 single point (10 atoms, 4×4×4 k-mesh): 6 s on 16 vCPUs (AMD EPYC).", "r²SCAN+SOC single point with band energies (10 atoms, 4×4×4 k-mesh, with a search for the band edges over many further k-points): 8 s on 16 vCPUs (AMD EPYC).", "Together these used 3.7 vCPU-minutes.", "Of these, the runs added for a study of the band edges with spin–orbit coupling (methods run: r²SCAN+SOC) used 2.1 vCPU-minutes.", "A calculation may also rest on runs that weren't added for it."]}}